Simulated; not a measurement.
{"formula": "BP", "crystal": "BP", "space_group": "F-43m", "property": "how much a point defect lowers the lattice thermal conductivity", "of": {"defect": "Ge on P's site", "site": "4c (0.25, 0.25, 0.25)", "charge": -1, "unpaired_electrons": 0, "guest's_distance_from_that_site_in_r²SCAN_Å": 0.0, "masses_amu": {"Ge": 72.6, "P": 31.0}, "1e20_per_cm3_as_percent_of_the_atoms": 0.12}, "series": ["Defects on P's site in BP, at a charge of −1, as scatterers of heat", "Ge on P's site in BP, at each charge, as a scatterer of heat", "Ge on P's site in different crystals, at a charge of −1, as a scatterer of heat"], "method": {"programs": "VASP 6.6.1 for the forces, phono3py 4.13 for three-phonon scattering and the Boltzmann equation, FourPhonon 1.3 for four-phonon scattering, and our own scripts for the sum over the three lowest branches, isotope scattering (by Tamura's formula), relaxations, force constants and T-matrix", "steps": ["The defect's spin and starting structure were taken from a separate search of ours in VASP, among several structures.", "It was relaxed in r²SCAN in supercells of 64 and 216 sites, and from r²SCAN's structure in HSE06 and in PBEsol in 64, each at that method's own lattice constants, in a uniform background charge. Since one k-point can distort a defect in the small supercell, r²SCAN relaxed it there with 4 symmetric ones, and the force that one alone then leaves was taken out of the other two methods' relaxations. Its distances and stretching constants are given for the large supercell in r²SCAN, and for the small one in the other two.", "In each of those, force constants were calculated for the guest and its first neighbours, and for any far-moved or spin-bearing atoms and their neighbours, by moves of ±0.02 Å, with symmetry used for equivalent atoms. In r²SCAN's small supercell that was done for the nearest 17 atoms, out to about the second neighbours, and every method takes the outer ones' part from there. HSE06 and PBEsol take the change from the small supercell to the large one from r²SCAN. Further out, to about 9 Å, the change in the force constants comes from the defect's strain and the pure crystal's third-order constants.", "Each phonon's rate of scattering is the T-matrix's, which holds to all orders for one defect in an endless crystal (after Mingo and others, 2010). It's averaged over the defect's orientations, multiplied by the concentration, and added to the phonon's other rates. A rate that is given for a frequency is a weighted mean over the phonons within about 12% of it, each scaled to it as the fourth power (or within about 20% and as the square, for the pure crystal's). So near a sharp resonance it can be far from the rate at that very frequency. Mass and bonds interfere, so their separate parts don't add up to the whole. A resonance here is a frequency at which one scattering channel's phase shift rises through an odd multiple of π/2, where that channel scatters as strongly as it can. It may be sharp or very broad, and is counted only if the shift goes on by at least 0.1π before it falls back. The shifts are found with the crystal's spectrum smoothed over about 0.2% of its highest frequency, so a resonance that needs a sharper feature of that spectrum, such as a flat band's edge, isn't counted. In 200 tests on coarser grids of frequencies and wavevectors, 96% gave the same result within 3%. In the others the lowest resonance moved by up to 60%, or was found on only one grid.", "The pure crystal was relaxed in each method, at 0 K and with no thermal expansion. HSE06's was relaxed in r²SCAN with the hybrid's change in the forces and stress added, as found in a supercell of 64 atoms.", "Its harmonic force constants come from moving each atom by ±0.02 Å, in r²SCAN in a supercell of 216 atoms. HSE06's and PBEsol's are those, plus the method's own difference from r²SCAN in 64 atoms. Each supercell has one k-point, away from Γ, and a cutoff of 420 eV. The dipoles' long-range part has VASP's Born charges in PBEsol, and the electronic permittivity in r²SCAN from our DFT code.", "Its third- and fourth-order constants were fitted to the forces in small, randomly shaken supercells, in r²SCAN and in PBEsol. HSE06 has no fit of its own. It takes r²SCAN's, with the third order multiplied by 1.04, the ratio of the two methods' cubic forces in one shaken supercell.", "The conductivity is the lattice's alone, with three-phonon, four-phonon and natural isotope scattering, and is a mean over directions unless one is named. Relaxation times were summed over a mesh of 29,791 wavevectors, except in the three lowest branches, which our own script summed over 6,000 distinct ones that crowd towards Γ. There the three- and four-phonon rates are interpolated, with the three-phonon ones near Γ calculated on meshes two and four times as fine. For longer waves than were calculated, both are taken to fall as the square of the frequency. What the full solution of the Boltzmann equation adds to the relaxation times' result was taken from a mesh of 9,261 wavevectors, and the tunnelling between branches was added."], "known_error": "This method missed our pass mark against measurements at 300 K. For 11 impurities that give few free carriers, r²SCAN's added thermal resistivity is typically off by a factor of 1.6, either way, where the mark was 1.5. The worst three are off by 2.5 to 3, and the conductivity itself typically by 22%. Of 21 pairs of their samples that differ clearly, 15 are in the right order. A twelfth impurity gave no result. It's much worse for dopants that give free carriers. For five in Si, 3C-SiC and GaN, the measured added resistivity is typically four times r²SCAN's, and can be far more, probably because the carriers' own scattering is left out. So these values aren't those of a crystal with that many free carriers. The change in the force constants is cut off beyond the nearest atoms, in every method alike. Against r²SCAN's own forces for a frozen sound wave, on ten dopants, that put the bonds' part of the scattering off by about 10% in the middle of the acoustic band, and by a typical factor of 1.5 (2.7 at worst) at the lowest frequencies tested, either way. Against published calculations of 12 defects, r²SCAN's added resistivity is within 40% for nine. For three shallow dopants it's about two to four times smaller than theirs, which we haven't explained."}, "results": {"r²SCAN": {"mean_conductivity_at_300_K_without_free_carriers_W_per_m_K": {"pure": 452, "1e17 per cm³": 449, "1e18 per cm³": 430, "1e19 per cm³": 342, "1e20 per cm³": 184, "1e21 per cm³": 73.0}, "defects_per_cm3_that_lower_it_by": {"a tenth": 2.5e+18, "half": 5.5e+19}, "with_1e20_defects_per_cm3": {"fall_at_300_K_percent": 59, "added_thermal_resistivity_at_300_K_m_K_per_kW": 3.2, "conductivity_at_300_K_with_part_of_the_scattering_W_per_m_K": {"the change of mass alone": 197, "the change of the bonds alone": 398}, "other_conductivities_W_per_m_K": {"at 200 K": {"pure": 903, "with_defects": 307}, "at 400 K": {"pure": 297, "with_defects": 137}, "at 600 K": {"pure": 177, "with_defects": 96.1}, "with boundaries that limit free paths to 20 nm, at 300 K": {"pure": 34.1, "with_defects": 27.5}, "with boundaries that limit free paths to 100 nm, at 300 K": {"pure": 105, "with_defects": 61.7}, "with boundaries that limit free paths to 1000 nm, at 300 K": {"pure": 272, "with_defects": 109}}, "below_which_half_of_the_heat_is_carried_by_relaxation_times_at_300_K": {"frequency_THz": {"pure": 5.7}, "free_path_nm": {"pure": 540}}, "mean_scattering_rates_of_phonons_at_300_K_per_ns": {"1.5 THz": {"by_the_defects": 0.072, "by_their_mass_alone": 0.067, "by_their_bonds_alone": 0.0019, "in_the_pure_crystal": 2.3}, "2 THz": {"by_the_defects": 0.25, "by_their_mass_alone": 0.23, "by_their_bonds_alone": 0.0059, "in_the_pure_crystal": 4.8}, "3 THz": {"by_the_defects": 1.8, "by_their_mass_alone": 1.5, "by_their_bonds_alone": 0.03, "in_the_pure_crystal": 7.2}, "4 THz": {"by_the_defects": 11, "by_their_mass_alone": 7.4, "by_their_bonds_alone": 0.11, "in_the_pure_crystal": 6.8}, "6 THz": {"by_the_defects": 230, "by_their_mass_alone": 150, "by_their_bonds_alone": 1.6, "in_the_pure_crystal": 15}, "8 THz": {"by_the_defects": 91, "by_their_mass_alone": 84, "by_their_bonds_alone": 14, "in_the_pure_crystal": 36}}}, "lowest_resonance": {"frequency_THz": 6.0}, "the_guest's_neighbours": [{"to": "4 B", "distance_Å": 2.05, "stretching_constant_eV_per_Å2": 9.8}], "P's_neighbours_in_the_pure_crystal": [{"to": "4 B", "distance_Å": 1.96, "stretching_constant_eV_per_Å2": 9.3}], "principal_stiffnesses_against_moving_that_atom_alone_eV_per_Å2": {"Ge": [20.9, 20.9, 20.9], "P in the pure crystal": [23.3, 23.3, 23.3]}}, "HSE06": {"mean_conductivity_at_300_K_without_free_carriers_W_per_m_K": {"pure": 513, "1e17 per cm³": 510, "1e18 per cm³": 486, "1e19 per cm³": 377, "1e20 per cm³": 199, "1e21 per cm³": 79.1}, "defects_per_cm3_that_lower_it_by": {"a tenth": 2.2e+18, "half": 4.7e+19}, "with_1e20_defects_per_cm3": {"fall_at_300_K_percent": 61, "added_thermal_resistivity_at_300_K_m_K_per_kW": 3.1, "conductivity_at_300_K_with_part_of_the_scattering_W_per_m_K": {"the change of mass alone": 214, "the change of the bonds alone": 442}, "other_conductivities_W_per_m_K": {"at 200 K": {"pure": 1010, "with_defects": 332}, "at 400 K": {"pure": 339, "with_defects": 149}, "at 600 K": {"pure": 202, "with_defects": 104}, "with boundaries that limit free paths to 20 nm, at 300 K": {"pure": 35.3, "with_defects": 28.4}, "with boundaries that limit free paths to 100 nm, at 300 K": {"pure": 112, "with_defects": 64.6}, "with boundaries that limit free paths to 1000 nm, at 300 K": {"pure": 305, "with_defects": 115}}, "below_which_half_of_the_heat_is_carried_by_relaxation_times_at_300_K": {"frequency_THz": {"pure": 5.9}, "free_path_nm": {"pure": 550}}, "mean_scattering_rates_of_phonons_at_300_K_per_ns": {"1.5 THz": {"by_the_defects": 0.07, "by_their_mass_alone": 0.065, "by_their_bonds_alone": 0.0022, "in_the_pure_crystal": 2.2}, "2 THz": {"by_the_defects": 0.25, "by_their_mass_alone": 0.22, "by_their_bonds_alone": 0.0067, "in_the_pure_crystal": 4.2}, "3 THz": {"by_the_defects": 1.8, "by_their_mass_alone": 1.5, "by_their_bonds_alone": 0.033, "in_the_pure_crystal": 6.2}, "4 THz": {"by_the_defects": 11, "by_their_mass_alone": 7.2, "by_their_bonds_alone": 0.12, "in_the_pure_crystal": 6.6}, "6 THz": {"by_the_defects": 230, "by_their_mass_alone": 150, "by_their_bonds_alone": 1.8, "in_the_pure_crystal": 12}, "8 THz": {"by_the_defects": 91, "by_their_mass_alone": 84, "by_their_bonds_alone": 15, "in_the_pure_crystal": 32}}}, "lowest_resonance": {"frequency_THz": 6.0}, "the_guest's_neighbours": [{"to": "4 B", "distance_Å": 2.04, "stretching_constant_eV_per_Å2": 10.4}], "P's_neighbours_in_the_pure_crystal": [{"to": "4 B", "distance_Å": 1.96, "stretching_constant_eV_per_Å2": 10.1}], "principal_stiffnesses_against_moving_that_atom_alone_eV_per_Å2": {"Ge": [21.3, 21.3, 21.3], "P in the pure crystal": [24.1, 24.1, 24.1]}}, "PBEsol": {"mean_conductivity_at_300_K_without_free_carriers_W_per_m_K": {"pure": 475, "1e17 per cm³": 472, "1e18 per cm³": 449, "1e19 per cm³": 350, "1e20 per cm³": 186, "1e21 per cm³": 74.6}, "defects_per_cm3_that_lower_it_by": {"a tenth": 2.1e+18, "half": 4.8e+19}, "with_1e20_defects_per_cm3": {"fall_at_300_K_percent": 61, "added_thermal_resistivity_at_300_K_m_K_per_kW": 3.3, "conductivity_at_300_K_with_part_of_the_scattering_W_per_m_K": {"the change of mass alone": 201, "the change of the bonds alone": 409}, "other_conductivities_W_per_m_K": {"at 200 K": {"pure": 938, "with_defects": 312}, "at 400 K": {"pure": 314, "with_defects": 138}, "at 600 K": {"pure": 187, "with_defects": 96.1}, "with boundaries that limit free paths to 20 nm, at 300 K": {"pure": 33.5, "with_defects": 27.0}, "with boundaries that limit free paths to 100 nm, at 300 K": {"pure": 104, "with_defects": 60.8}, "with boundaries that limit free paths to 1000 nm, at 300 K": {"pure": 280, "with_defects": 108}}, "below_which_half_of_the_heat_is_carried_by_relaxation_times_at_300_K": {"frequency_THz": {"pure": 5.5}, "free_path_nm": {"pure": 600}}, "mean_scattering_rates_of_phonons_at_300_K_per_ns": {"1.5 THz": {"by_the_defects": 0.081, "by_their_mass_alone": 0.075, "by_their_bonds_alone": 0.0027, "in_the_pure_crystal": 2.5}, "2 THz": {"by_the_defects": 0.29, "by_their_mass_alone": 0.26, "by_their_bonds_alone": 0.0083, "in_the_pure_crystal": 4.5}, "3 THz": {"by_the_defects": 2.3, "by_their_mass_alone": 1.8, "by_their_bonds_alone": 0.042, "in_the_pure_crystal": 5.9}, "4 THz": {"by_the_defects": 16, "by_their_mass_alone": 9.3, "by_their_bonds_alone": 0.16, "in_the_pure_crystal": 6.4}, "6 THz": {"by_the_defects": 180, "by_their_mass_alone": 150, "by_their_bonds_alone": 3.5, "in_the_pure_crystal": 13}, "8 THz": {"by_the_defects": 82, "by_their_mass_alone": 72, "by_their_bonds_alone": 20, "in_the_pure_crystal": 41}}}, "lowest_resonance": {"frequency_THz": 5.7}, "the_guest's_neighbours": [{"to": "4 B", "distance_Å": 2.05, "stretching_constant_eV_per_Å2": 9.9}], "P's_neighbours_in_the_pure_crystal": [{"to": "4 B", "distance_Å": 1.96, "stretching_constant_eV_per_Å2": 9.5}], "principal_stiffnesses_against_moving_that_atom_alone_eV_per_Å2": {"Ge": [19.8, 19.8, 19.8], "P in the pure crystal": [22.4, 22.4, 22.4]}}}, "agreement": "At 300 K, 1e20 of these defects per cm³ lower the mean conductivity by 59% in r²SCAN, 61% in HSE06 and 61% in PBEsol. So the methods agree closely on the added resistivity, whose largest value is 1.06 times the smallest. Beside that of the P that it replaces, the guest's mean stiffness is 10% lower in r²SCAN, 12% lower in HSE06 and 12% lower in PBEsol. In every method the change of mass alone scatters more than that of the bonds. The lowest resonance is at 6.0 THz in r²SCAN, 6.0 THz in HSE06 and 5.7 THz in PBEsol.", "structure": {"host": {"cell_in_Å": {"r²SCAN": {"a": 4.532}, "HSE06": {"a": 4.516}, "PBEsol": {"a": 4.521}}, "sites_in_r²SCAN": [["B", "4a", 0.0, 0.0, 0.0], ["P", "4c", 0.25, 0.25, 0.25]], "starting_structure": "a measured one from the Crystallography Open Database"}, "the_guest's_place_in_r²SCAN_as_fractions_of_the_cell": [0.25, 0.25, 0.25], "nearby_atoms_in_r²SCAN_in_Å_from_the_guest_with_x_along_a_and_y_in_the_plane_of_a_and_b": [["Ge", 0.0, 0.0, 0.0], ["B", -1.18, -1.18, -1.19], ["B", 1.19, 1.19, -1.19], ["B", 1.19, -1.18, 1.18], ["B", -1.18, 1.19, 1.18], ["P", 2.27, 2.27, -0.02], ["P", -2.27, -2.27, -0.02], ["P", 0.02, 2.27, -2.27], ["P", 0.02, -2.27, 2.27], ["P", 2.27, 0.02, -2.27], ["P", -2.27, 0.02, 2.27], ["P", -2.27, -0.01, -2.27], ["P", 2.27, -0.01, 2.27], ["P", 2.27, -2.27, 0.01], ["P", -0.01, -2.27, -2.27], ["P", -2.27, 2.27, 0.01], ["P", -0.01, 2.27, 2.27]]}, "notes": {"on all the methods": ["These values are for this defect alone, spread at random, with no clusters or precipitates. The higher concentrations may be far more than the crystal can dissolve.", "A charged defect comes with free carriers or with other defects that balance its charge, and their own scattering is left out, as is any heat that carriers conduct. For a shallow dopant, the free carriers can scatter more than the dopant does.", "Spin–orbit coupling is left out.", "In r²SCAN, the added resistivity at 1e20 per cm³ changes by 0.19% without the finest mesh of wavevectors, by relaxation times, and by 0.71% if the second neighbours' own force constants come from the strain alone.", "The pure crystal's own force constants and scattering rates were calculated once beforehand, in 77 core-hours, which the runs below leave out.", "VASP prints its BRMIX warning once in a charged cell's first, rough run, since that starts from neutral atoms' density. That one is harmless."]}, "run_times": ["r²SCAN relaxation in VASP (64 atoms): 108 s on 32 vCPUs (AMD EPYC).", "r²SCAN relaxation in VASP, 2 runs (64 to 216 atoms): 36 to 444 s each on 16 vCPUs (AMD EPYC, Intel Xeon).", "r²SCAN force constants in VASP, 3 runs (64 to 216 atoms): 346 to 851 s each on 16 vCPUs (AMD EPYC, Intel Xeon).", "the change in the force constants, and the supercell's stability, 4 runs: 1 to 2 s each on 4 vCPUs (Intel Xeon).", "the T-matrix, and the Boltzmann equation in phono3py, 3 runs: 282 to 415 s each on 16 vCPUs (AMD EPYC, Intel Xeon).", "the scattering's phase shifts, for any resonances, 3 runs: 79 to 84 s each on 16 vCPUs (Intel Xeon).", "HSE06 relaxation in VASP (64 atoms): 109 s on 16 vCPUs (Intel Xeon).", "HSE06 force constants in VASP (64 atoms): 796 s on 16 vCPUs (Intel Xeon).", "PBEsol relaxation in VASP (64 atoms): 25 s on 16 vCPUs (AMD EPYC).", "PBEsol force constants in VASP (64 atoms): 199 s on 16 vCPUs (Intel Xeon)."]}